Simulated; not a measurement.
{"title": "The residual resistivity of TiSi2 (C54) with N between the sites, 6.2 for each 100 of all its sites", "composition, at.%": {"Ti": 31.4, "Si": 62.8, "N": 5.8}, "the perfect crystal": "TiSi2 (C54), Fddd (70)", "series": ["The residual resistivity of TiSi2 (C54) with N between the sites", "The residual resistivity of TiSi2 (C54) with defects, about 6 for each 100 of all the crystal's sites", "The residual resistivity of conductors with N between the sites, about 6 for each 100 of all the crystal's sites"], "method": "The Kubo–Greenwood formula, summed by our own script on the levels and velocities of plane-wave PAW DFT in VASP 6.6.1, in r²SCAN, PBEsol and LDA, all on structures that PBEsol relaxed at 520 eV on 2×2×2 k-points. Each method has one self-consistent run on each cell, on 8 other inequivalent k-points, at 400 eV, with a Gaussian smearing of 0.1 eV and the PBE PAW datasets N, Si and Ti_pv. The runs have no spin, and no moments were tried. A periodic cell conducts perfectly by itself, so each one's conductivity, as a mean over directions, was summed with an added scattering rate η of 0.1 to 0.5 eV (a Lorentzian's half width), and fitted to 1/(ρ + aη) + cη. The result is the cells' mean ρ, and the extrapolation is our own. The atoms are at rest, so it leaves out phonons, as well as grain boundaries, surfaces, spin–orbit coupling and localisation beyond the cell.", "structures found by": "Three supercells of different shapes each had 70 Ti and 140 Si sites. In each, 13 N atoms were put at random, but at least 2.45 Å apart, on images of one place. That place is the lowest that the learned potential PET-MAD found for a lone one, by relaxing it from 8 holes and points between neighbours. Each cell was shaken and relaxed on PET-MAD, and PBEsol then relaxed its atoms and its cell. The disorder is frozen in, and wasn't annealed. We didn't calculate whether the crystal would hold so much, or would hold it in this form, so a real film may instead have other defects, clusters or a second phase.", "our tests": "We compared about 680 of our results with about 3 defects for each 100 sites, in PBEsol, with the dilute limit by another method and program, which they needn't match exactly. In hosts with ample carriers, about 530 defects with no spin gave a median of 0.99 times that limit, with four fifths between 0.78 and 1.22 times, and all between 0.3 and 2.5. Another 70 weak scatterers, whose limit is under 5 µΩ·cm, gave 0.8 to 2.3 times, and 34 that were run with spin 0.2 to 1.9. In semimetals and other hosts with few carriers, 46 gave 0.1 to 3.3 times. That leaves out the cases that we call unresolved and ten whose guests lay in another place, and no larger amount was compared. The functionals share these errors, so their spread is no bound on them.", "lab check": "This method narrowly passed its lab check on crystals. r²SCAN (or PBEsol, for three with moments) was off by a factor of 1.32 on average, where our limit for passing is 1.35, against the measured residual resistivities of 21 crystals with 2 to 26% of vacancies or solutes. It gave 0.6 to 1.3 times the measured value, but 3.5 times for one nitride whose perfect crystal is unstable. It put in the right order all ten pairs that differ only in amount, and whose measured values differ by over 20%. None had interstitials or exchanged atoms, and none was of NiAl, TiN, Ru, Mo, Rh or Ir.", "results": {"r²SCAN": {"the residual resistivity, in µΩ·cm": 97.0, "the same from each cell alone, µΩ·cm": [106, 95.4, 90.1], "the same from η of 0.2 to 0.6 eV, µΩ·cm": 101, "the same for the perfect crystal, which should give zero, µΩ·cm": 1.1, "states at the Fermi level, per eV and atom": 0.35, "the perfect crystal's states there": 0.36}, "PBEsol": {"the residual resistivity, in µΩ·cm": 97.6, "the same from each cell alone, µΩ·cm": [105, 96.6, 90.8], "the same from η of 0.2 to 0.6 eV, µΩ·cm": 102, "the same for the perfect crystal, which should give zero, µΩ·cm": 1.4, "states at the Fermi level, per eV and atom": 0.38, "the perfect crystal's states there": 0.39}, "LDA": {"the residual resistivity, in µΩ·cm": 98.2, "the same from each cell alone, µΩ·cm": [106, 97.5, 91.0], "the same from η of 0.2 to 0.6 eV, µΩ·cm": 103, "the same for the perfect crystal, which should give zero, µΩ·cm": 1.4, "states at the Fermi level, per eV and atom": 0.38, "the perfect crystal's states there": 0.4}}, "the methods' range, as % of their mean": 1, "the resistivity over the number of defects for each 100 of all the sites, µΩ·cm": {"r²SCAN": 16, "PBEsol": 16, "LDA": 16}, "each element's rough share of the states at the Fermi level within the atoms' spheres, in r²SCAN, %": {"Ti": 79, "Si": 18, "N": 3}, "the relaxed cells, in PBEsol": {"density, g/cm³": 4.12, "the perfect crystal's density, g/cm³": 4.18, "swelling over the perfect crystal with as many sites, % by volume (unsure by 0.5 points or more)": 3.9, "a guest's mean number of host atoms within 1.25 times its distance from the second nearest": {"Si": 2.0, "Ti": 1.2}, "the largest principal strain of any cell against the perfect crystal, at equal volumes, % (unsure by up to 2 points)": 2.5, "rms move of the atoms from their sites, Å": 0.16, "shortest and typical distance from an atom of the first element to the nearest of the second, Å": {"N–N": [2.63, 3.97], "N–Ti": [1.9, 1.94], "N–Si": [1.7, 1.74], "Ti–Ti": [2.97, 3.14], "Ti–Si": [2.42, 2.53], "Si–Si": [2.35, 2.51]}}, "the first cell": {"vectors, Å": [[-4.722, -12.255, 4.401], [4.76, 4.069, 13.2], [-11.965, 8.23, 4.396]], "atoms, Å": [["N", -6.1, -6.18, 12.74], ["N", -1.05, 6.28, 13.77], ["N", -8.4, 6.19, 9.25], ["N", -8.22, -2.05, 18.05], ["N", -11.84, -0.02, 10.52], ["N", -3.58, -6.25, 13.47], ["N", -1.2, -6.06, 9.15], ["N", -3.72, -2.09, 18.02], ["N", 1.13, -2.13, 12.75], ["N", -5.95, -10.2, 4.88], ["N", -4.69, -8.11, 11.48], ["N", -2.31, -4.02, 2.6], ["N", -8.38, -2.01, 9.17], ["Si", -15.45, -3.25, 11.02], ["Si", -3.51, -8.87, 6.6], ["Si", -14.26, -2.64, 13.25], ["Si", -2.52, -5.17, 8.48], ["Si", -3.62, -3.3, 6.58], ["Si", -3.59, -0.69, 6.63], ["Si", -2.38, -2.72, 8.79], ["Si", -2.4, 2.72, 8.86], ["Si", -1.18, 0.71, 6.68], ["Si", -1.32, 3.21, 6.47], ["Si", -0.01, 1.32, 8.85], ["Si", -4.8, -5.09, 13.07], ["Si", -3.4, -7.23, 10.73], ["Si", -3.58, -4.76, 10.87], ["Si", -2.14, -7.11, 13.11], ["Si", -2.38, -1.36, 13.12], ["Si", -1.23, -3.34, 10.97], ["Si", -1.2, -0.73, 10.94], ["Si", -0.2, -3.02, 13.39], ["Si", 0.01, 2.69, 13.3], ["Si", 1.21, 0.73, 10.95], ["Si", 1.24, 3.34, 11.12], ["Si", 2.39, 1.34, 13.09], ["Si", -2.56, -5.25, 17.46], ["Si", -1.13, -7.48, 15.37], ["Si", -1.18, -4.87, 15.34], ["Si", -4.56, -11.08, 4.24], ["Si", -4.81, -5.42, 4.37], ["Si", 1.18, -3.4, 15.49], ["Si", 1.04, -0.89, 15.32], ["Si", -2.38, -6.84, 4.36], ["Si", -2.4, -1.28, 4.44], ["Si", -12.96, 5.1, 6.33], ["Si", -1.17, -0.71, 2.31], ["Si", -11.9, 5.51, 8.82], ["Si", -4.66, -9.43, 8.81], ["Si", -5.99, 0.74, 6.67], ["Si", -6.01, 3.38, 6.66], ["Si", -4.81, 1.31, 8.85], ["Si", -9.54, -5.42, 13.23], ["Si", -3.68, 4.82, 6.63], ["Si", -8.36, -4.84, 10.99], ["Si", -2.61, 5.17, 9.09], ["Si", -7.13, -1.28, 13.17], ["Si", -5.93, -3.35, 10.94], ["Si", -5.95, -0.7, 10.99], ["Si", -4.75, -2.69, 13.09], ["Si", -4.8, 2.78, 13.22], ["Si", -3.57, 0.74, 10.99], ["Si", -3.59, 3.36, 11.09], ["Si", -2.37, 1.32, 13.2], ["Si", -2.54, 6.95, 13.16], ["Si", -1.27, 4.83, 11.15], ["Si", -5.94, -4.79, 15.38], ["Si", 0.14, 5.16, 13.13], ["Si", -4.94, -1.1, 17.28], ["Si", -3.61, -3.37, 15.28], ["Si", -3.58, -0.72, 15.25], ["Si", -2.27, -2.88, 17.44], ["Si", -7.19, -1.35, 4.34], ["Si", -1.19, 0.68, 15.36], ["Si", -1.16, 3.32, 15.47], ["Si", -4.81, -2.76, 4.38], ["Si", -4.77, 2.8, 4.56], ["Si", -3.54, 0.71, 2.34], ["Si", -8.33, -8.92, 6.77], ["Si", -2.41, 1.35, 4.53], ["Si", -7.14, -5.35, 8.81], ["Si", -5.95, -7.4, 6.6], ["Si", -5.97, -4.8, 6.54], ["Si", -4.68, -6.8, 8.63], ["Si", -4.81, -1.32, 8.78], ["Si", -8.37, 4.86, 6.55], ["Si", -13.08, -4.73, 10.94], ["Si", -7.04, 5.25, 8.64], ["Si", -11.92, -1.3, 13.3], ["Si", -10.76, -3.34, 11.01], ["Si", -10.55, -0.91, 11.26], ["Si", -9.56, -2.77, 13.24], ["Si", -9.56, 2.76, 13.17], ["Si", -8.37, 0.75, 11.01], ["Si", -8.37, 3.35, 11.02], ["Si", -7.16, 1.35, 13.18], ["Si", -7.13, 6.89, 13.27], ["Si", -5.97, 4.83, 11.06], ["Si", -5.97, 7.47, 11.08], ["Si", -4.79, 5.43, 13.27], ["Si", -9.6, -1.13, 17.45], ["Si", -8.33, -3.37, 15.3], ["Si", -8.3, -0.72, 15.34], ["Si", -6.93, -2.92, 17.28], ["Si", -7.21, 2.82, 17.52], ["Si", -5.99, 0.75, 15.34], ["Si", -5.99, 3.39, 15.37], ["Si", -4.8, 1.36, 17.53], ["Si", -9.56, 2.8, 4.42], ["Si", -3.6, 4.84, 15.45], ["Si", -3.61, 7.45, 15.48], ["Si", -7.21, 1.33, 4.53], ["Si", -11.86, -5.33, 8.85], ["Si", -10.69, -7.34, 6.75], ["Si", -10.73, -4.75, 6.65], ["Si", -9.51, -6.8, 8.88], ["Si", -9.71, -1.1, 8.48], ["Si", -8.38, -3.3, 6.47], ["Si", -8.36, -0.66, 6.46], ["Si", -7.02, -2.91, 8.54], ["Si", -7.19, 2.74, 8.85], ["Si", -13.24, 0.93, 10.96], ["Si", -1.09, -4.78, 6.5], ["Si", -11.76, 1.21, 13.14], ["Si", -0.03, -1.33, 8.73], ["Si", -10.78, 4.85, 11.04], ["Si", -10.81, 7.54, 11.02], ["Si", -9.57, 5.37, 13.2], ["Si", 2.39, 2.7, 8.87], ["Si", -8.38, 8.97, 11.05], ["Si", -13.11, -0.69, 15.44], ["Si", -7.15, 9.53, 13.22], ["Si", 0.06, -5.47, 13.2], ["Si", -10.71, 0.75, 15.42], ["Si", -10.7, 3.36, 15.37], ["Si", -9.51, 1.38, 17.6], ["Si", -9.43, 7.05, 17.59], ["Si", -8.34, 4.84, 15.38], ["Si", -8.36, 7.52, 15.36], ["Si", -7.21, 5.48, 17.58], ["Si", -7.18, 11.01, 17.59], ["Si", -5.98, 8.96, 15.41], ["Si", -10.7, -0.69, 19.81], ["Si", -9.56, 5.45, 4.45], ["Si", -14.32, -1.27, 8.74], ["Si", -8.37, 0.8, 19.81], ["Si", -8.41, 3.43, 19.67], ["Si", -11.89, -2.7, 8.74], ["Si", -11.91, 2.86, 8.75], ["Si", -10.74, 0.82, 6.48], ["Si", -10.74, 3.47, 6.61], ["Si", -9.53, 1.34, 8.78], ["Si", -9.71, 7.15, 8.61], ["Ti", -1.11, -6.17, 11.07], ["Ti", -2.24, -8.06, 8.75], ["Ti", -1.17, 2.05, 11.05], ["Ti", -2.41, 0.0, 8.82], ["Ti", -3.57, -6.16, 15.42], ["Ti", -0.02, 4.19, 9.06], ["Ti", -1.24, -2.06, 15.38], ["Ti", -2.41, -4.2, 13.14], ["Ti", -3.49, -2.15, 2.23], ["Ti", 0.04, -0.13, 13.12], ["Ti", -5.89, -10.21, 6.8], ["Ti", 2.45, 4.17, 13.3], ["Ti", -3.6, -6.09, 6.46], ["Ti", -4.82, -8.27, 4.42], ["Ti", -1.2, -2.04, 6.58], ["Ti", -2.4, -4.06, 4.51], ["Ti", 1.14, 2.15, 6.65], ["Ti", 0.02, 0.07, 4.46], ["Ti", -3.65, 6.15, 11.09], ["Ti", -4.8, 4.07, 8.86], ["Ti", -5.94, -2.03, 15.21], ["Ti", -7.14, -4.14, 13.16], ["Ti", -3.58, 2.05, 15.36], ["Ti", -4.78, 0.04, 13.14], ["Ti", -1.21, 6.1, 15.66], ["Ti", -2.35, 4.13, 13.31], ["Ti", -8.32, -6.11, 6.74], ["Ti", -4.75, -4.07, 17.66], ["Ti", -5.96, -2.01, 6.5], ["Ti", -7.23, -4.16, 4.33], ["Ti", -3.61, 2.04, 6.7], ["Ti", -4.78, 0.03, 4.47], ["Ti", -5.91, -6.22, 10.8], ["Ti", -7.11, -8.11, 8.82], ["Ti", -3.58, -2.0, 10.94], ["Ti", -4.77, -4.06, 8.73], ["Ti", -10.72, -2.03, 15.4], ["Ti", -11.95, -4.14, 13.25], ["Ti", -8.36, 2.06, 15.35], ["Ti", -9.49, 0.01, 13.28], ["Ti", -5.98, 6.17, 15.44], ["Ti", -7.19, 4.1, 13.21], ["Ti", -8.35, -1.97, 19.96], ["Ti", -4.71, 8.29, 13.23], ["Ti", -10.78, -1.96, 6.44], ["Ti", -7.19, -0.03, 17.61], ["Ti", -8.38, 2.1, 6.63], ["Ti", -4.82, 4.11, 17.54], ["Ti", -6.0, 6.17, 6.58], ["Ti", -7.16, 4.11, 4.45], ["Ti", -8.33, -2.07, 11.11], ["Ti", -9.47, -3.97, 8.81], ["Ti", -5.97, 2.06, 11.02], ["Ti", -7.24, -0.1, 8.8], ["Ti", 1.2, -2.04, 10.84], ["Ti", -0.03, -4.18, 8.8], ["Ti", -8.36, 10.26, 15.38], ["Ti", -9.57, 8.19, 13.19], ["Ti", -10.73, 2.09, 19.74], ["Ti", -11.87, 0.02, 17.63], ["Ti", -13.18, 2.21, 6.6], ["Ti", -9.66, 4.24, 17.55], ["Ti", -10.75, 6.22, 6.57], ["Ti", -7.14, 8.22, 17.51], ["Ti", -13.05, -1.88, 10.96], ["Ti", -14.28, -4.03, 8.81], ["Ti", -10.78, 1.99, 10.92], ["Ti", -11.97, 0.1, 8.59], ["Ti", -8.36, 6.17, 11.16], ["Ti", -9.51, 4.24, 8.82]]}, "run_times": ["relaxations with the learned potential PET-MAD, and not DFT, 5 runs (55 to 223 atoms): 32 to 93 s each on 4 vCPUs (AMD EPYC, Intel Xeon).", "PBEsol relaxation, in VASP, 5 runs (210 to 223 atoms): 850 to 6,313 s each on 32 vCPUs (AMD EPYC).", "r²SCAN single point with optical matrix elements, in VASP, 6 runs (210 to 223 atoms): 1,376 to 4,491 s each on 32 vCPUs (AMD EPYC, Intel Xeon).", "PBEsol single point with optical matrix elements, in VASP, 6 runs (210 to 223 atoms): 994 to 3,294 s each on 32 vCPUs (AMD EPYC, Intel Xeon).", "LDA single point with optical matrix elements, in VASP, 6 runs (210 to 223 atoms): 929 to 3,186 s each on 32 vCPUs (AMD EPYC, Intel Xeon)."]}